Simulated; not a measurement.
{"formula": "PbTe", "space_group": "Fm-3m", "property": "doping limits", "method": {"name": "r²SCAN+rVV10 supercells of the charged native defects, at one k-point, corrected for their size, and set against HSE06's band edges, with the energies of some that come near setting a limit from a larger supercell of 128 atoms", "program": "VASP 6.6.1, with our DFT code for the band edges and the permittivity, and pydefect 0.10.1 for the correction", "known_error": "Where two crystals' limits differed by 0.75 eV or more, the one with the lower value had reached the higher measured carrier density in 26 of 26 p-type pairs, mostly against three oxides, and 36 of 47 n-type ones, and in wide gaps the limits can be too hopeful by 0.7 eV or more."}, "notes": ["A limit is the Fermi level at which the first of these native defects costs nothing, and says nothing of whether a dopant dissolves or is shallow.", "The remaining notes are on the crystal's structure and ground state.", "The ground state's two gaps alone don't show whether spin–orbit coupling has inverted the bands.", "Without spin–orbit coupling, the gap in r²SCAN+rVV10 of a compound of Pb, Bi or Po can be far wider than the real one, as it is in PbTe and Bi₂Te₃.", "With spin–orbit coupling a gap in r²SCAN+rVV10 is usually too narrow, unless the bands are inverted, so it needn't be nearer the real one than the gap without."], "values": {"host_band_gap_eV": 1.15, "p_type_limit_above_valence_band_eV": -0.32, "n_type_limit_below_conduction_band_eV": 0.06, "growth_for_these_limits": "the best for each doping"}, "structure": {"cell": {"a": 6.492}, "sites": [["Pb", "4a", 0, 0, 0], ["Te", "4b", 0.5, 0.5, 0.5]], "relaxed_in": "r²SCAN+rVV10", "starting_structure": "a measured one from the Crystallography Open Database"}, "ground_state": {"method": "r²SCAN+rVV10", "program": "our DFT code", "energy_above_hull_meV_per_atom": 0, "magnetic_order": "none"}, "notes_on_the_results": {"notes": ["The limits are from vacancies of Pb and Te; interstitial Pb and Te; the antisites Te on Pb and Pb on Te. Net charges are in brackets, with any spin. With its electrons paired, each is taken at its usual charges. Unpaired electrons are tried where one of those states has a level for them. A listed state needn't be the defect's stable one anywhere in the gap, and at a high charge may include carriers that the host traps beside it. The supercell has 54 atoms, and its images lie 13.8 Å apart. There, at one mean-value k-point, away from Γ, VASP relaxed 15 defect structures with PBEsol, and then, with r²SCAN+rVV10, each defect's best at each charge that it held. A relaxation stops, often at its first step in the second functional, once it is predicted to gain under 4 meV more in the first or 8 meV in the second, and that gain is counted. One that runs out of steps may have up to 50 meV left. The size correction (after Kumagai and Oba) uses a static permittivity of over 200.", "Aligned by the mean electrostatic potential, HSE06's valence-band top lies 0.13 eV below r²SCAN+rVV10's, and its conduction-band bottom 0.01 eV above r²SCAN+rVV10's, whose gap is 1.02 eV with the supercell's settings. These values leave out spin–orbit coupling, which narrows the ground state's gap by 0.93 eV. The chemical potentials are bounded by the crystal's competing phases, calculated in our DFT code with r²SCAN+rVV10 at 0 K. Any lower form of its own formula is ignored.", "With r²SCAN+rVV10, VASP also relaxed the defects that come within 0.2 eV of setting a limit in a larger supercell, of 128 atoms whose images lie 18.4 Å apart, and corrected them likewise. That changed their energies by −0.03 eV for the Te vacancy (2+), −0.06 eV for Te on Pb (2+), +0.06 eV for interstitial Pb (4+), −0.02 eV for interstitial Pb (3+, spin 1/2), −0.03 eV for the Pb vacancy (2−) and 0.00 eV for Pb on Te (2−). The results include those changes, while the structures and the other defects' energies are the first cell's. The first cell alone gave a p-type limit of −0.34 eV and an n-type limit of 0.04 eV. In our tests, doubling the cell once more moved such defects' pinning levels by 0.03 eV on average, either way, and by 0.16 at most.", "p-type limit: −0.32 eV, counted from the valence-band top into the gap, and so inside the band. Only with the Fermi level there would the Te vacancy (2+) and Te on Pb (2+) cost nothing. This is in the growth that favours p-type doping most, with chemical potentials, counted from the elements at 0 K, of −0.69 eV for Pb and −0.29 eV for Te.", "In that growth, with the Fermi level at the valence-band top, the formation energies, in the order in which the donors would pin it, are 0.64 eV for the Te vacancy (2+), 0.64 eV for Te on Pb (2+), 1.48 eV for interstitial Pb (4+), 1.33 eV for interstitial Pb (3+, spin 1/2), 1.23 eV for interstitial Pb (2+), 1.12 eV for Te on Pb (+, spin 1/2) and 2.34 eV for interstitial Pb (+, spin 1/2). Where a defect costs more at a greater charge, by these energies it never takes that charge with the Fermi level in the gap. Around the Te vacancy (2+), its 6 nearest Pb (at first 3.25 Å away) move about 0.2 Å outwards.", "n-type limit: 0.06 eV, counted from the conduction-band bottom into the gap. With the Fermi level there, the Pb vacancy (2−) costs nothing. By HSE06's edges that is too near the edge to tell whether n-type doping is hindered. This is in the growth that favours n-type doping most, with chemical potentials, counted from the elements at 0 K, of 0.00 eV for Pb and −0.98 eV for Te, in equilibrium with elemental Pb.", "In that growth, with the Fermi level at the conduction-band bottom, the formation energies, in the order in which the acceptors would pin it, are −0.12 eV for the Pb vacancy (2−), 0.13 eV for Pb on Te (2−), 0.83 eV for Pb on Te (−, spin 1/2) and 3.31 eV for interstitial Te (2−). Around the Pb vacancy (2−), its 6 nearest Te (at first 3.25 Å away) move by under 0.05 Å on average.", "The Te vacancy (2−), the Te vacancy (−) and interstitial Te (−) are left out, since each doesn't hold that charge here, and gives electrons to the conduction band or to distant atoms. A hole or an electron in a wide orbital that is made of a band's own states is taken to move with that band's edge from r²SCAN to HSE06. The formation energies above include that change, which is 0.25 eV for interstitial Pb (4+), 0.13 eV for interstitial Pb (3+, spin 1/2) and 0.01 eV for interstitial Pb (+, spin 1/2)."]}, "run_times": {"this_property": ["Our DFT code, r²SCAN single point, 2 runs (2 atoms): 3 s (8×8×8 k-mesh) and 6 s (5×5×5 k-mesh) on 4 vCPUs (Intel Xeon).", "Our DFT code, r²SCAN single point with band energies, 3 runs (2 atoms): from 3 s (5×5×5 k-mesh, bands at 47 k-points) to 5 s (5×5×5 k-mesh, bands at 13 k-points) on 4 vCPUs, summing to 12 s.", "Our DFT code, HSE06 single point with band energies (2 atoms, 6×6×6 k-mesh, bands at 1 k-point): 8 s on 16 vCPUs (AMD EPYC).", "Our DFT code, r²SCAN DFPT Γ-point phonons, permittivity and Born charges with their ground state (2 atoms, 7×7×7 k-mesh, 11×11×11 k-mesh for the density and further k-points of its own for the field's response): 38 s on 4 vCPUs (AMD EPYC).", "Our DFT code, r²SCAN DFPT Γ-point phonons with their ground state (2 atoms, 11×11×11 k-mesh): 12 s on 4 vCPUs (AMD EPYC).", "pydefect, finite-size charge corrections, 32 runs: 2 s each on 4 vCPUs, summing to 64 s.", "Its runs, timed or not, include those on the perfect crystal, and any on an element, but not those behind its hull of competing phases."]}}